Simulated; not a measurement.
{"formula": "C2H7N3S", "space_group": "P2_1/c", "property": "refractive index and optical absorption", "method": {"name": "r²SCAN+rVV10 by independent particles, moved to HSE06's gap, without excitons, local fields, phonons or spin–orbit coupling", "program": "dft", "known_error": "In our tests on three crystals of molecules or rare-gas atoms the refractive index was 6 to 9% too high, partly because their relaxed cells are denser than the measured ones."}, "notes": ["Local fields, which are strong in a molecule or a molecular ion, would lower the index most along its bonds, and can halve the birefringence.", "The onsets rest on HSE06's gap, which is too narrow in such crystals, and leave out excitons, which lower a real edge and so take back much of that error, or reverse it. In our two tests, that gap lay 0.3 and 0.4 eV above the measured edge of absorption.", "Coordinates of k are in the reciprocal axes of the conventional cell.", "The remaining notes are on the crystal's structure and ground state.", "In a crystal of molecules, the gap in r²SCAN+rVV10 was typically 35 to 45% narrower than by G₀W₀ in our tests."], "structure": {"cell": {"a": 8.546, "b": 5.867, "c": 11.735, "beta": 127.86}, "sites": [["C", "4e", 0.1394, 0.0578, 0.4254], ["C", "4e", 0.3047, 0.6415, 0.8388], ["H", "4e", -0.0166, 0.0388, 0.3786], ["H", "4e", 0.0394, 0.6275, 0.3974], ["H", "4e", 0.1597, 0.2096, 0.3829], ["H", "4e", 0.2283, 0.0736, 0.5428], ["H", "4e", 0.2675, 0.6498, 0.5504], ["H", "4e", 0.3548, 0.5181, 0.3732], ["H", "4e", 0.4533, 0.6487, 0.2955], ["N", "4e", 0.1853, 0.6464, 0.4404], ["N", "4e", 0.2028, 0.6429, 0.8918], ["N", "4e", 0.3806, 0.6606, 0.3383], ["S", "4e", 0.3295, 0.0993, 0.2687]], "relaxed_in": "r²SCAN+rVV10", "starting_structure": "a measured one from the Crystallography Open Database"}, "values": {"refractive_index_at_long_wavelengths": 1.78, "electronic_permittivity": 3.15, "refractive_index_at_589_nm": 1.81, "refractive_index_at_589_nm_by_polarisation": {"at 64° from c": 1.65, "along b": 1.86, "at 26° from a": 1.91}, "birefringence_at_long_wavelengths": 0.233, "birefringence_at_589_nm": 0.259, "abbe_number": 29, "onset_of_direct_absorption_at_1_per_μm_eV": 5.0, "onset_above_band_gap_eV": 0.03, "onset_of_direct_absorption_at_10_per_μm_eV": 5.22, "direct_absorption_at_589_nm_per_μm": 0, "efficiency_of_an_ideal_solar_cell_0.5_μm_thick_by_direct_absorption_percent": 0.0}, "ground_state": {"method": "r²SCAN+rVV10", "program": "dft", "energy_above_hull_meV_per_atom": 158, "magnetic_order": "none"}, "notes_on_the_results": {"notes": ["Every transition is moved up by 0.87 eV, which makes the least direct gap 5.00 eV, as in HSE06. The band gap in HSE06 is 4.97 eV, and without phonons nothing is absorbed between the two.", "The transition across r²SCAN+rVV10's least direct gap, at a point near k = (0.33, 0.05, 0.13), is weak: its Kane energy 2|p|²/m is 0.81 eV, as a mean over polarisations. The first transition at that point whose mean Kane energy is 1 eV or more lies 1.01 eV higher.", "Some polarisation reaches 1 per μm at 5.00 eV, and at 5.25 eV all of them do, a spread of 0.26 eV. The first polarisation lies at 16° from c and the last at 55° from a, 89° apart.", "Up to 12 eV, the mean ε₂, smoothed by 0.1 eV, has peaks of 4.3 at 5.6 eV, 2.7 at 9.4 eV and 3.3 at 11.1 eV.", "The remaining notes are on the crystal's structure and ground state.", "Its volume ends 7% smaller than in the measured structure from which it began. The calculation leaves out thermal and zero-point expansion."]}, "run_times": {"this_property": ["HSE06 single point with band energies (52 atoms, 18 k-points, bands at 9 k-points): 26 s on 16 vCPUs (AMD EPYC).", "r²SCAN+rVV10 single point with independent-particle optics (52 atoms, 36 k-points, 18-point k-mesh for the optics, 190 bands, k·p interpolation between the k-points): 29 s on 16 vCPUs (AMD EPYC).", "r²SCAN+rVV10 single point with independent-particle optics (52 atoms, 36 k-points, 1 k-point for the optics, 76 empty bands): 20 s on 16 vCPUs (AMD EPYC).", "Together these used 20 vCPU-minutes."]}}